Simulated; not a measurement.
{"formula": "Ba2SeO5", "space_group": "I4mm", "property": "electronic permittivity and Born charges", "method": {"name": "HSE06 perturbation theory, with the ions held, on the structure from r²SCAN", "program": "dft", "known_error": "In our tests of HSE06 on 19 crystals without moments, the electronic permittivity was typically 2% from the measured one, and at worst 35% too low."}, "notes": ["The indices and the reflectance, at normal incidence, hold well below the gap and above the vibrations, and the polarisability is by Clausius and Mossotti's relation. A single permittivity is a mean over directions, and the single index and the reflectance follow from the mean electronic permittivity. The principal indices are listed lowest first, and the birefringence is their spread.", "Tensors have x along a and y in the plane of a and b, and a Born tensor is that of the atom at its site's listed position, with a row for each direction of the field. An element's sites are numbered in the structure's order.", "The structure's stability wasn't tested in HSE06.", "The remaining notes are on the crystal's structure and ground state.", "The gap in r²SCAN is typically 20 to 30% too narrow, by our tests."], "caution": "The crystal's structure or ground state is in some doubt; see the notes after the results.", "values": {"electronic_permittivity": 3.06, "refractive_index": 1.75, "principal_refractive_indices": [1.713, 1.766, 1.766], "birefringence": 0.053, "reflectance_below_the_gap": 0.074, "electronic_polarisability_Å3_per_formula_unit": 13.3, "electronic_permittivity_tensor": [[3.12, 0, 0], [0, 3.12, 0], [0, 0, 2.93]], "born_charges_e": [{"site": "Ba", "mean": 2.66, "tensor": [[2.48, 0, 0], [0, 2.72, 0], [0, 0, 2.77]]}, {"site": "Se", "mean": 3.39, "tensor": [[3.86, 0, 0], [0, 3.86, 0], [0, 0, 2.44]]}, {"site": "O1", "mean": -1.62, "tensor": [[-1.54, 0, 0], [0, -1.54, 0], [0, 0, -1.78]]}, {"site": "O2", "mean": -1.77, "tensor": [[-1.88, -0.04, -0.22], [-0.04, -1.88, -0.22], [-0.19, -0.19, -1.55]]}]}, "structure": {"cell": {"a": 5.99, "c": 7.648}, "sites": [["Ba", "4b", 0, 0.5, 0], ["Se", "2a", 0, 0, 0.2294], ["O", "2a", 0, 0, 0.0107], ["O", "8c", 0.2044, 0.2044, 0.2781]], "relaxed_in": "r²SCAN", "starting_structure": "a calculated one from the Alexandria database"}, "ground_state": {"method": "r²SCAN", "program": "dft", "energy_above_hull_meV_per_atom": 28, "magnetic_order": "none"}, "notes_on_the_results": {"notes": ["The remaining notes are on the crystal's structure and ground state.", "In a separate calculation of its elastic constants at 0 K, a strain lowered the structure's energy, so it came out mechanically unstable. These values are for it undistorted."]}, "run_times": {"this_property": ["HSE06 single point (8 atoms, 3×3×3 k-mesh): 7 s on 16 vCPUs (AMD EPYC).", "HSE06 DFPT permittivity and Born charges with their ground state (8 atoms, 3×3×3 k-mesh, further k-points of its own for the field's response): 26 s on 16 vCPUs (AMD EPYC).", "Together these used 8.8 vCPU-minutes."]}}